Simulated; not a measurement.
{"formula": "NbRh", "space_group": "Pmma", "property": "surface energy and work function", "of": {"face": "(1 0 0)", "termination": "NbRh, with NbRh at 2.28 Å beneath it as cut"}, "method": {"name": "r²SCAN on a slab", "program": "dft", "known_error": "In our r²SCAN tests, work functions were 0.2 eV too low on average and up to 0.7 (37 faces of 16 crystals), and five elements' mean surface energies within 21% of measurement; compounds' are untested."}, "notes": ["The surface stress is rough: in our test on one face of a metal, it went from 0.8 to 1.9 N/m with the mesh and the thickness.", "The cut breaks 29.0 Nb–Rh (2.74 Å), 7.3 Nb–Nb (3.00 Å) and 7.3 Rh–Rh (2.93 Å) bonds per nm², for the two new faces together.", "The slab is bare and stoichiometric. A learned potential (PET-OMat) chose its cut and starting positions, from which r²SCAN relaxed it. A reconstruction may have been missed, and no other thickness was tried.", "The remaining notes are on the crystal's structure and ground state.", "A real form can lie above another if it is made at high pressure or temperature. DFT can also misrank two forms, as r²SCAN puts rutile above anatase, and hcp Co above bcc."], "caution": "The crystal's structure or ground state is in some doubt; see the notes after the results.", "values": {"surface_energy_J_per_m2": 2.29, "work_function_eV": 4.31, "tensile_surface_stress_averaged_over_directions_N_per_m": 3.4, "outer_atoms_move_out_from_slab_middle_A": {"Nb": 0.01, "Rh": -0.12}}, "structure": {"cell": {"a": 4.563, "b": 2.816, "c": 4.894}, "sites": [["Nb", "2e", 0.25, 0, 0.1992], ["Rh", "2f", 0.25, 0.5, 0.6884]], "relaxed_in": "r²SCAN", "starting_structure": "a measured one from the Crystallography Open Database", "slab": {"atoms": 12, "thickness_A": 13.7, "surface_cell": {"a": 2.82, "b": 4.89, "gamma": 90.0}}}, "ground_state": {"method": "r²SCAN", "program": "dft", "energy_above_hull_meV_per_atom": 25, "magnetic_order": "none", "kind_of_order_is_decided_in_this_method": false}, "notes_on_the_results": {"notes": ["The remaining notes are on the crystal's structure and ground state.", "Another structure of this formula, a measured one (COD 2310202) in space group P4/mmm, lies 25 meV per atom below the crystal."]}, "run_times": {"this_property": ["The learned potential PET-OMat, first guess at the structure, which DFT may not use (4 atoms): 8 s on 4 vCPUs (AMD EPYC).", "The learned potential PET-OMat, screening and relaxations of candidate slabs, 3 runs (at most 112 atoms): from 24 s (1 face) to 1.7 min (12 faces) on 16 vCPUs (AMD EPYC), summing to 2.5 min.", "r²SCAN relaxation in a fixed cell, 3 runs (cell with vacuum): from 8 s (12 atoms, 104 k-points, 4 steps) to 27 s (20 atoms, 78 k-points, 6 steps) on 16 vCPUs (AMD EPYC), summing to 55 s.", "r²SCAN single point, 3 runs (cell with vacuum): from 16 s (12 atoms, 240 k-points) to 22 s (20 atoms, 180 k-points) on 16 vCPUs (AMD EPYC), summing to 54 s.", "r²SCAN single point, 3 runs (4 atoms): from 19 s to 29 s (both of those: 3,600 k-points) on 4 vCPUs (AMD EPYC), summing to 68 s.", "Together these used 74 vCPU-minutes.", "These runs were for 3 cuts of its faces together."]}}